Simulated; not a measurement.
{"formula": "ScCu2Si2", "space_group": "I4/mmm", "property": "core-level binding energy in X-ray photoemission", "of": {"line": "Si 2p3/2"}, "method": {"name": "HSE06 without the valence electrons' spin–orbit coupling, with a core electron lifted to the Fermi level on one atom in a supercell of 45 atoms, and the valence electrons relaxed (ΔSCF)", "program": "dft", "known_error": "In our tests without moments, this calculation in HSE06 missed 25 measured lines of B to Ti by 0.45 eV on average, mostly on the low side."}, "notes": ["The energies are the calculation's own, with no measured line to set their scale. In the supercell, the DFT code's search for a lower state of the electrons was off. Satellites, vibrations and surfaces are left out."], "structure": {"cell": {"a": 3.803, "c": 10.018}, "sites": [["Sc", "2a", 0, 0, 0], ["Cu", "4d", 0, 0.5, 0.25], ["Si", "4e", 0, 0, 0.3864]], "relaxed_in": "r²SCAN", "starting_structure": "a calculated one from the Materials Project"}, "values": {"binding_energy_from_the_fermi_level_eV": 99.02, "counted_from": "the Fermi level"}, "ground_state": {"method": "r²SCAN", "program": "dft", "energy_above_hull_meV_per_atom": 0, "magnetic_order": "none"}, "notes_on_the_results": {"notes": ["The same calculation in plain r²SCAN gives 100.68 eV. Part of that difference is the core's own, and alike in all of the element's crystals."]}, "run_times": {"this_property": ["HSE06 single point (5 atoms, 288 k-points): 15 s on 16 vCPUs (AMD EPYC).", "HSE06 ΔSCF core-level binding energy from a ground state and a spin-polarised core-hole run (45 atoms, 32 k-points): 21 min on 32 vCPUs (AMD EPYC).", "r²SCAN single point (5 atoms, 288 k-points): 5 s on 4 vCPUs (AMD EPYC).", "r²SCAN ΔSCF core-level binding energy from a ground state and a spin-polarised core-hole run (45 atoms, 32 k-points): 2.3 min on 16 vCPUs (AMD EPYC).", "Together these used 12 vCPU-hours."]}}